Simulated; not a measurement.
{"formula": "Ba4Au2Bi5", "space_group": "P2/m", "property": "relaxed structure and formation energy", "method": {"name": "r²SCAN+rVV10", "program": "dft"}, "notes": ["A learned potential took the relaxation's first steps, and DFT finished it. No distortion of lower symmetry was looked for, except any that an order of spins or orbitals brings, so the crystal may be unstable against one.", "The values with spin–orbit coupling rest on a further run, with no atom moved. All the others leave it out.", "The hull is built from a list of measured and predicted phases of these elements, in the same method. Most of those were relaxed by a learned potential and then loosely by DFT, which in a few left the potential's cell as it was.", "In our tests the cohesive energies of 22 transition metals missed by 0.4 eV per atom on average, and a compound carries its elements' errors in proportion.", "Without spin–orbit coupling, which lowers free atoms of Tl, Pb, Bi and Po, the cohesive energy is too high.", "The states at the Fermi level are averaged over about 0.1 eV.", "A label such as Ba1 counts that element's sites, in the structure's order.", "The formation energy is relative to bcc Ba, fcc Au and rhombohedral Bi.", "Our list of phases has no other structure of this formula, so none was compared."], "values": {"formation_energy_eV_per_atom": -0.868, "energy_above_hull_meV_per_atom": 66, "cohesive_energy_eV_per_atom": 3.53, "band_gap_eV": 0.0, "states_at_fermi_level_per_eV_per_atom": 0.34, "unenhanced_sommerfeld_coefficient_mJ_per_K2_per_mol_of_atoms": 0.8, "density_g_per_cm3": 8.5, "volume_Å3_per_atom": 35.31, "magnetic_order": "none", "formation_energy_with_spin_orbit_eV_per_atom": -0.871, "band_gap_with_spin_orbit_eV": 0.0, "states_at_fermi_level_with_spin_orbit_per_eV_per_atom": 0.37, "dimensions_of_bonding": 3, "is_polar": false, "nearest_neighbours_Å": {"Au–Au": 2.69, "Au–Bi": 2.84, "Bi–Bi": 3.12, "Ba–Au": 3.55, "Ba–Bi": 3.57}, "neighbours": {"Ba1": "4 Au (2 at 3.55 and 2 at 3.69 Å) and 6 Bi (2 at 3.60, 2 at 3.70 and 2 at 3.91 Å)", "Ba2": "8 Bi at 3.57 to 3.70 Å and 2 Au at 3.65 Å", "Au": "1 Au at 2.69 Å, 2 Bi at 2.84 and 2.93 Å and 6 Ba (2 at 3.55, 2 at 3.65 and 2 at 3.69 Å)", "Bi1": "4 Bi (2 at 3.36 and 2 at 3.37 Å) and 4 Ba at 3.57 Å", "Bi2": "1 Au at 2.84 Å, 2 Bi at 3.22 and 3.36 Å and 6 Ba (2 at 3.59, 2 at 3.60 and 2 at 3.91 Å)", "Bi3": "1 Au at 2.93 Å, 2 Bi at 3.12 and 3.37 Å and 6 Ba (2 at 3.65 and 4 at 3.70 Å)"}, "lowest_mixture_of_other_formulas": [{"formula": "BaAuBi", "space_group": "P6_3/mmc", "share_of_atoms": 0.545, "formation_energy_eV_per_atom": -0.918}, {"formula": "Ba2Bi3", "space_group": "Immm", "share_of_atoms": 0.455, "formation_energy_eV_per_atom": -0.952, "structure_is_from": "the Materials Project"}], "energy_above_that_mixture_meV_per_atom": 66}, "structure": {"cell": {"a": 8.126, "b": 4.947, "c": 9.662, "beta": 90.84}, "sites": [["Ba", "2m", 0.2517, 0, 0.3887], ["Ba", "2m", 0.2727, 0, 0.8673], ["Au", "2n", 0.4113, 0.5, 0.6167], ["Bi", "1b", 0, 0.5, 0], ["Bi", "2n", 0.0665, 0.5, 0.6578], ["Bi", "2n", 0.3879, 0.5, 0.1294]], "relaxed_in": "r²SCAN+rVV10", "before_relaxation": {"source": "a calculated one from the Alexandria database", "space_group": "P2/m", "cell": {"a": 8.299, "b": 5.011, "c": 9.784, "beta": 90.74}, "sites": [["Ba", "2m", 0.2502, 0, 0.3878], ["Ba", "2m", 0.2725, 0, 0.8672], ["Au", "2n", 0.4141, 0.5, 0.6188], ["Bi", "1b", 0, 0.5, 0], ["Bi", "2n", 0.0697, 0.5, 0.6564], ["Bi", "2n", 0.3867, 0.5, 0.128]]}}, "notes_on_the_results": {"notes": ["No moments survive from a start with parallel spins."], "on_the_method": {"known_error": "On compounds with a large volume per atom in our tests, it missed measured formation enthalpies by 0.06 eV per atom and volumes by 1.7% on average. Its competing phases and elements may have used any of our builds. Put on one zero, their energies agreed within 0.13 meV per atom in nine of ten, but about one magnetic run in fifty ended in another state."}}, "run_times": {"relaxation_and_ground_state": ["The learned potential PET-MAD, first guess at the structure, which DFT may not use (11 atoms): 12 s on 4 vCPUs (AMD EPYC).", "r²SCAN+rVV10 single point (11 atoms, 24 k-points, spin-polarised): 23 s on 4 vCPUs (AMD EPYC).", "r²SCAN+rVV10 single point, 2 runs (11 atoms, 90 k-points, light settings): 7 s and 13 s (spin-polarised) on 16 vCPUs (AMD EPYC).", "r²SCAN+rVV10 relaxation, 2 runs (11 atoms): 20 s (240 k-points, 5 steps) and 26 s (96 k-points, 7 steps) on 16 vCPUs (AMD EPYC).", "r²SCAN+rVV10 single point with band energies (11 atoms, 120 k-points, bands at 191 k-points): 18 s on 16 vCPUs (Intel Xeon).", "r²SCAN+rVV10 single point with density of states (11 atoms, 54 k-points, 432-point k-mesh for the density of states): 11 s on 16 vCPUs (Intel Xeon).", "r²SCAN+rVV10+SOC single point with density of states (11 atoms, 54 k-points, 432-point k-mesh for the density of states): 52 s on 16 vCPUs (AMD EPYC).", "Together these used 42 vCPU-minutes."]}}